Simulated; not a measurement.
{"film": "RuAl", "face": "RuAl(110)", "precursor": "RuO4", "co_reactants": ["Al(CH3)3"], "about": "A calculated cycle of thermal atomic layer deposition (ALD), in growth on one face of the film itself, so it says nothing of nucleation on another material. Its values are calculated, and use a measurement only where they say so. The precursor and the process may never have been tried, and volatility wasn't calculated. * marks an adsorbed species, (g) a gas and (s) a solid. Formulas show which atoms are joined, and no multiple bonds.", "caveat": "In rev-vdW-DF2's tests of this slab with Cl, CO and an adatom, a finer k-mesh than the energies' moved an energy of adsorption by up to 0.007 eV (0.4%), a wider cell (where the site was the same) by 0.01 eV (0.6%), and more held layers by 0.05 eV (2.7%), where the percentages are of those energies' mean size. The clean slab has no moment in rev-vdW-DF2, but r²SCAN+rVV10 has a magnetic state that is 1 meV an atom lower, which isn't used.", "series": ["Thermal ALD on RuAl(110) with Al(CH3)3, in which the metal's precursor changes", "Thermal ALD on RuAl(110) from RuO4, in which the co-reactant changes", "Thermal ALD from RuO4 and Al(CH3)3, in which the film or its face changes"], "conditions": "RuO4 at 10 Pa for 2 s, then Al(CH3)3 at 100 Pa for 10 s, each followed by 5 s in vacuum. Single Al(CH3)3 units are in equilibrium with larger molecules, which are taken to land as such units with no barrier.", "method": {"slab": "The slab was cut from the crystal at rev-vdW-DF2's lattice (a = 2.993 Å), and is 6.3 Å thick, with its lowest 50% of atoms held and Al and Ru outermost. In rev-vdW-DF2 its surface energy is 42% above that of the lowest face that was tried, (100), at chemical potentials midway between those of the film's equilibria with its two neighbouring solids.", "dft": "Plane-wave PAW DFT in our DFT code. Each adsorbed fragment and each step was calculated alone on a slab about 11 to 14 Å wide. Learned potentials proposed poses and paths, and rev-vdW-DF2 gave the structures and the adsorbates' harmonic vibrations. r²SCAN+rVV10, optB88-vdW and RPBE are single points on those. optB88-vdW is close kin to rev-vdW-DF2, so their agreement shows little. RPBE has no dispersion, and can leave a molecule unbound on those structures, which acts as a false barrier to its landing, so its kinetics means little for bulky precursors. r²SCAN+rVV10 would make this slab a magnet, so for states with a moment it ran without spin, and rev-vdW-DF2's change with spin was added. ", "network": "The steps were listed by rule: the loss of each ligand, the scissions of small fragments, chosen transfers of H and of ligands, and the ways to volatile products. A step outside that list may be faster. A metal complex or silane that any of our cycles doses is taken only in the pose in which it lands, even where a step makes it on the face. Some have a form that is lower by 0.2 to about 2 eV, so such a step can be far too slow. No step here joins C* to C2*, which can matter. The co-reactant by itself runs on all this cycle's steps, which depend on the precursor's ligands, so its own deposit, and whether growth counts as self-limited, can differ greatly between cycles on one face.", "rates": "Harmonic transition-state theory, on the adsorbates' own modes less a saddle's lowest, with those under 50 cm⁻¹ raised to that, and ideal gases with their full entropy. There's no tunnelling, and equivalent paths count once. Diffusion and a molecule's landing in its adsorbed state are assumed to have no barrier. An atom joins or leaves a solid, with no barrier, as a bare adatom. On a flat face a lone one usually lies well above the solid, so the last ligand may leave more easily at a real step or island. A metal atom can also do so with one of the face's O, as at a kink, and in a further run with one halogen. Either can give etching, which may or may not be real. Where DFT's layers of a compound film's own elements, or of Al or Zn, gather into islands, atoms also pass straight between those and the solids, which can speed etching as well as growth, though a step's values are a lone adatom's. Other atoms first have to leave theirs.", "simulation": "Our own mean-field rate equations, with 15 sites a nm² and nothing fitted to measurements, ran from the clean face for up to 100 cycles. Residues can go on building up for thousands, so even a growth that isn't marked as still changing may later fall, or stop. By-products never return, one with a metal, Si or B but no C or H leaves no faster than its vapour pressure in that functional allows (where it isn't also a reactant, and the calculated solids and 100 Pa of O2 can make it up; RPBE's is often many powers of ten above the others', and can give false etching), and the face keeps its structure. In a cycle, residues stay on top and block the face, and a solid that their chemical potentials favour is only noted. The precursor was also run by itself, on the steps that all its cycles on this face share, and once more with its metal's carbides, nitrides, oxides and phosphides free to grow and one atomic layer of the film within reach. Any carbon of its own can also become graphite, with no barrier, in a third such run, and in no other. In those three its own O, and its N except on a nitride, are crowded as its other fragments are. No other solid has a surface of its own, so the model can miss the growth of an oxide that ends a real window. The cycles ended sooner only where they repeated exactly, or were very slow to integrate. Any others are marked as still changing if their deposit varied by over 5% plus 0.005 atoms a nm² in the last 30, unless they swing. A swing's mean can depend on the time steps. The metal and each calculated compound of the film's two elements can grow, with no barrier to nucleation or to mixing, though a bare metal atom reaches a compound only through its pure solid, and one atomic layer of the earlier film can react in each cycle, or in the whole of a reactant's run by itself. Many windows rest on that depth. Bare foreign adatoms that are under 1e-20 a site name no solid, unless the face also holds islands of them, or bare carbon chains.", "crowding": "A fragment's binding weakens as in DFT's layers of it, or of one with the same two or more atoms other than H, and steeply beyond the densest, which a small cell can make too sharp for a large ligand. Any other, and NH3, is raised by the layer's spreading pressure times its van der Waals footprint, and if it's volatile by at most its binding. Any attraction in DFT's layers is left out, unless single atoms gather into islands. A gas with a calculated vapour pressure counts as volatile above 1e-4 Pa, a sharp switch that can itself start or stop the growth. Only this cycle's own layers lend their curves, so another cycle on this face may crowd the same fragment differently. A molecule that may lie on top of the layer takes almost no room, so one that evaporates slowly can pile up past a layer. A metal complex's saddle is raised as its reactants are, and any other by the mean of its two sides. There are no hydrogen bonds between unlike species, so NH3 and H2O are hindered too much. In 5678 of our rev-vdW-DF2 calculations of a fragment or a saddle in a layer of another, made after this rule was chosen, the mean rise was 0.52 eV, and 0.80 eV by this rule, whose mean error was 0.50 eV (77% of the rises' mean size). 40% of those layers were of O, CO, Cl or F, and 75% on pure metals. A full layer can jam, since a step's products need their whole size in it, which can give a false lack of growth. Growth can be very sensitive to those sizes: making one residue 7% smaller cut one cycle's a hundredfold, and giving fragments that differ only in H their own sizes, in place of one, moved some onsets by over 200 K, in several functionals alike. The model also assumes that H crowds only H, that bare metal atoms crowd only each other, that a co-reactant's own O, N, halogen, Si, B, Al or Zn species crowd only each other (but for O beside a halide or oxide precursor), and that all the rest crowd each other. In DFT's layers those groups do crowd each other. The assumption stands in for a real layer's defects and for reactions on top of it, so the groups' amounts can add up to more than a real face holds. One further run has a single group."}, "checks_against_measurements": ["This model missed our pass mark against published processes (70% of each outcome right, and temperatures within 50 K, better than guessing their median and 75% in order). So did an earlier version, whose cases guided its changes. It ran at its own doses, on flat faces, and is fitted to no case, but wasn't built blind to any. Growth counted, self-limited or not, at any temperature that the paper tried, unless one foreign solid stayed favoured. The figures are rev-vdW-DF2's. Its new cases are too few for a pass. Of 6 processes that grew the metal, it grew it in 3, but all of those are just old cases with one more dose. In 6 that grew an oxide or a nitride, it grew no metal, but nothing else either. For 7 precursors, its temperatures of decomposition were a mean 219 K from the published ones (42% of the absolute temperature; +162 K with its sign), or 120 K (23%; +40 K) if their carbon can become graphite, against 85 K for guessing their median. Many of the published ones are only upper bounds, and one is disputed. On the old cases, which are no test of the changes, it grew the metal in 19 of the 24 that did (RPBE in 4, and rev-vdW-DF2 in 2 if every adsorbate crowds every other), and wrongly in 3 of the 11 that didn't. It was off by 78 K (16%; +58 K) in 18 lowest reported temperatures of growth, against 47 K for guessing, and by 267 K (50%; +255 K) in 8 of decomposition, or 126 K (24%; +37 K) with graphite, against 86 K. Temperatures outside 50 to 650 °C count as those ends, and without graphite 9 of the 15 precursors didn't decompose below 650 °C. Most of the processes that grew the metal burn the ligands of Ru, Rh or Ir, and none confirms the model's growth from a chloride, or of a silicide or an aluminide.", "The model also missed our pass mark on published processes for Co, Cu, Ni, Pt, W and four nitrides, with no silicide or aluminide among them. They were listed beforehand, but the model was then changed after runs on closely related cycles, and a few weren't calculated. In rev-vdW-DF2 it grew the metal in 13 of 15 that did (7 if every adsorbate crowds every other, and 4 in RPBE), though two of those were only a Cu precursor's own decomposition. The count stayed at 13 until more of nitrogen's steps were added, which made it 14, but that came after these results had been seen, so the gain is no test. It grew the metal in just 2 of 12 more that had been set aside as poorer tests. It grew a conducting nitride in 2 of 10 that did, and only from 450 °C. Of 28 that gave an oxide, another nitride or nothing, it wrongly grew the conductor in 11 (4 with that crowding), and nothing in 14. With O₂ or O₃ as the only co-reactant, all 12 processes of Co, Cu, Ni and W really gave oxides, but it gave the metal in 7. It was off by a mean 122 K (23% of the absolute temperature; +89 K with its sign) in 11 lowest reported temperatures of growth, most of all on the nitrides, against 79 K for guessing their median. In 11 temperatures of decomposition, many only bounds and none on Cu or Ni, it was off by 264 K (51%; +264 K), or 135 K (26%; +84 K) with graphite, against 66 K. Those figures count as 650 °C the 2 that didn't grow below that, and the 7 that didn't decompose (1 with graphite).", "Against the tabulated enthalpies of 26 whole reactions of 12 precursors (halides, carbonyls and RuO₄), for each molecule of precursor, the mean absolute error was 1.57 eV (47% of the mean size) in rev-vdW-DF2, 1.59 (47%) in r²SCAN+rVV10, 1.94 (57%) in optB88-vdW and 1.76 (52%) in RPBE. Every one was too far uphill in every method, so the methods' spread doesn't show this error. VASP repeated three of them in all but RPBE, and was a further 0.05 to 0.36 eV uphill (2% to 13% of the error). In rev-vdW-DF2, 93 differences between them of over 0.3 eV (5.1 on average) were 15% off, and 95% had the right sign. So rev-vdW-DF2 missed our pass mark (0.5 eV and 15%). For 3 that burn two precursors' ligands, the mean absolute error was 5.53 eV (8.9% of the mean size) in rev-vdW-DF2, 4.46 (7.1%) in r²SCAN+rVV10, 5.67 (9.1%) in optB88-vdW and 4.88 (7.8%) in RPBE. So rev-vdW-DF2 missed our pass mark (the same).", "Against 15 barriers of small molecules on Ru, Rh, Ir and NiAl, derived from measurements (three are those of functionals that match molecular beams, one of them RPBE), the mean absolute error was 0.41 eV (46% of the mean size) in rev-vdW-DF2, 0.50 (55%) in r²SCAN+rVV10, 0.35 (39%) in optB88-vdW and 0.16 (18%) in RPBE. On average rev-vdW-DF2 put the 7 from the gas 0.56 eV (77%) too low, the 5 splittings on the surface 0.29 eV (31%) too low and the 3 recombinations 0.28 eV (22%) too high. In rev-vdW-DF2, 29 differences between them of over 0.2 eV (0.87 on average) were 58% off, and 86% had the right sign. So rev-vdW-DF2 missed our pass mark (0.2 eV and 25%, with differences under 50% off and 85% right in sign). RPBE met it. Trends between faces are barely tested. No measured case had a halogen, a precursor or a large ligand, or was on Mo or a silicide.", "Against 9 binding energies of H, O and small molecules on Ru, Rh and Ir, derived from measurements, the mean absolute error was 0.33 eV (29% of the mean size) in rev-vdW-DF2, 0.49 (43%) in r²SCAN+rVV10, 0.33 (29%) in optB88-vdW and 0.29 (25%) in RPBE. In rev-vdW-DF2, all of them were too strong. RPBE's error is mostly that of NH₃ and two alkanes, which it binds too weakly or not at all. In rev-vdW-DF2, 7 differences between them of over 0.2 eV (0.61 on average) were 25% off, and 100% had the right sign. So rev-vdW-DF2 missed our pass mark (0.2 eV and 25%, with differences under 50% off and 85% right in sign). Trends between faces are barely tested. No measured case had a halogen, a precursor or a large ligand, or was on Mo or a compound."], "this_network": {"fragments": 44, "steps": {"with a saddle": 65, "with no saddle on their lowest proposed path": 2, "with an estimated top": 2, "dropped, since a fragment of theirs falls apart by itself": 1}, "layers": 13}, "how_steps_are_given": "Each functional's list is the reaction energy and the barrier (electronic, in eV), and log10 of the rate constant per second at 200, 300 and 400 °C. All are for the bare face, and count from reactants that lie apart, so crowding changes them. A rate is the constant times each reactant's coverage, and a landing's is for one site at its dose's pressure. The bonds and the prefactor are rev-vdW-DF2's, and the prefactor goes with the electronic barrier at 300 °C. The lists of fastest steps rank only scissions, chosen transfers and desorption, and not additions or most other reverse steps, which may be faster.", "cycle": {"simulation": "rev-vdW-DF2's at 400 °C", "outcome": "no growth of RuAl, with solid Al2O3 favoured; the co-reactant by itself, from the clean face, goes on depositing its own metal", "route": "A closed route for one unit of film, which doesn't run at any useful rate. It's pieced together from the commonest steps in any of that simulation's cycles, with a preference for taking up a co-reactant and for ordinary by-products.", "net": {"reaction": "Al(CH3)3(g) + RuO4(g) → RuAl(s) + 3 CO(g) + 9/2 H2(g) + 1/2 O2(g)", "electronic energy, and free energy at 200, 300 and 400 °C with each gas at 1 bar, in eV": {"rev-vdW-DF2": [1.01, -3.37, -4.11, -4.85], "r²SCAN+rVV10": [0.93, -3.45, -4.18, -4.92], "optB88-vdW": [1.07, -3.31, -4.05, -4.79], "RPBE": [1.16, -3.22, -3.95, -4.69]}, "agreement": "The functionals agree on the sign at 300 °C, where they differ by up to 0.23 eV, or 6% of its mean size.", "by_other_methods": {"about": "Enthalpy at 298 K, partly from measurement. The gases and the solid's free atoms are in each method, in Gaussians, with rev-vdW-DF2's vibrations. The atoms condense by their elements' measured enthalpies of sublimation (CRC Handbook, 2000), and a compound forms from its elements in rev-vdW-DF2. It has no spin–orbit coupling, whose lowering of a heavy atom would put deposition further downhill. No rate or simulation uses it. Against the tabulated enthalpies of 12 reductions of gaseous halides and oxides by H₂, the mean absolute error was 0.46 eV (20% of the mean size) in ωB97M-V, 0.55 (23%) in ωB97M(2) and 0.35 (15%) in CCSD(T). So ωB97M-V missed our pass mark (0.5 eV and 15%). On the 26 reactions by which the slabs' methods were checked, the mean absolute error was 0.72 eV (21% of the mean size) in ωB97M-V, 0.85 (25%) in ωB97M(2) and 0.32 (9.4%) in CCSD(T). On the 3 that burn ligands, the mean absolute error was 1.68 eV (2.7% of the mean size) in ωB97M-V, 1.68 (2.7%) in ωB97M(2) and 0.32 (2.1%) in CCSD(T) (on the 1 that gave a value). No scored case had Rh or Ir.", "enthalpy_at_25_°C_eV": {"CCSD(T)": -2.06, "ωB97M-V": -3.49, "ωB97M(2)": -1.28}}}, "doses": [{"dose": "RuO4", "sum": "RuO4(g) → Ru(s) + 4 O*", "steps": [{"step": "RuO4(g) → RuO4*", "rev-vdW-DF2": [-6.36, 0.0, 3.8, 3.8, 3.7], "r²SCAN+rVV10": [-7.05, 0.0, 3.8, 3.8, 3.7], "optB88-vdW": [-6.66, 0.0, 3.8, 3.8, 3.7], "RPBE": [-4.11, 0.0, 3.8, 3.8, 3.7]}, {"step": "RuO4* → RuO3* + O*, with no saddle by assumption", "note": "Many starts of RuO4* fell apart as they relaxed on the learned potential PET-MAD, so the simulation lets it split and rejoin with no saddle, beside any path that has one. DFT didn't test that.", "reaction_energy_eV": {"rev-vdW-DF2": -0.13, "r²SCAN+rVV10": -0.18, "optB88-vdW": 0.01, "RPBE": -0.53}}, {"step": "RuO3* → RuO2* + O*", "note": "Its lowest proposed path had no saddle. Any further barrier is the height of a pose on that path over the lowest one.", "rev-vdW-DF2": [-0.71, 8.4, 9.1, 9.6], "r²SCAN+rVV10": [-0.92, 0.09, 11.4, 11.5, 11.6], "optB88-vdW": [-0.73, 0.35, 8.6, 9.2, 9.7], "RPBE": [-0.35, 0.61, 5.9, 7.0, 7.7], "log10_prefactor": 12.3}, {"step": "RuO2* → RuO* + O*", "rev-vdW-DF2": [-0.22, 0.32, 9.8, 10.4, 10.8], "r²SCAN+rVV10": [-0.18, 0.42, 8.8, 9.5, 10.1], "optB88-vdW": [-0.14, 0.3, 9.9, 10.5, 10.9], "RPBE": [-0.54, 0.14, 11.7, 12.0, 12.2], "bonds_at_the_saddle": "Ru–O 3.00 Å", "log10_prefactor": 13.2}, {"step": "RuO* → Ru(s) + O*, as at a kink, with no saddle by assumption", "reaction_energy_eV": {"rev-vdW-DF2": -2.07, "r²SCAN+rVV10": -2.3, "optB88-vdW": -2.05, "RPBE": -1.58}}]}, {"dose": "Al(CH3)3", "sum": "Ru(s) + Al(CH3)3(g) + 4 O* → RuAl(s) + 3 CO(g) + 9/2 H2(g) + 1/2 O2(g)", "steps": [{"step": "Al(CH3)3(g) → Al(CH3)3*", "rev-vdW-DF2": [-1.85, 0.0, 5.0, 4.9, 4.9], "r²SCAN+rVV10": [-2.16, 0.0, 5.0, 4.9, 4.9], "optB88-vdW": [-1.77, 0.0, 5.0, 4.9, 4.9], "RPBE": [-0.73, 0.0, 5.0, 4.9, 4.8]}, {"step": "Al(CH3)3* → Al(CH3)2* + CH3*", "note": "In DFT further bonds parted beyond its top.", "rev-vdW-DF2": [-0.37, 0.09, 11.5, 11.6, 11.7], "r²SCAN+rVV10": [-0.41, 0.11, 11.2, 11.4, 11.5], "optB88-vdW": [-0.26, 0.11, 11.2, 11.4, 11.5], "RPBE": [-0.27, 0.11, 11.2, 11.4, 11.5], "bonds_at_the_saddle": "Al–C 2.38 Å", "log10_prefactor": 12.4}, {"step": "Al(CH3)2* → Al(CH3)* + CH3*", "note": "Its lowest proposed path had no saddle. Any further barrier is the height of a pose on that path over the lowest one.", "rev-vdW-DF2": [-0.22, 0.0, 12.2, 12.2, 12.2], "r²SCAN+rVV10": [-0.26, 0.0, 12.2, 12.2, 12.2], "optB88-vdW": [-0.15, 0.0, 12.2, 12.2, 12.2], "RPBE": [-0.13, 0.0, 12.2, 12.2, 12.2], "log10_prefactor": 12.2}, {"step": "Al(CH3)* → Al* + CH3*", "rev-vdW-DF2": [0.32, 0.88, 2.7, 4.2, 5.3], "r²SCAN+rVV10": [0.33, 0.97, 1.7, 3.4, 4.7], "optB88-vdW": [0.43, 0.94, 2.0, 3.7, 4.9], "RPBE": [0.76, 1.21, -0.9, 1.3, 2.9], "bonds_at_the_saddle": "Al–C 2.45 Å", "log10_prefactor": 12.0}, {"step": "CH3* → CH2* + H*", "times": "3", "rev-vdW-DF2": [-0.27, 0.3, 10.8, 11.2, 11.5], "r²SCAN+rVV10": [-0.37, 0.31, 10.6, 11.1, 11.4], "optB88-vdW": [-0.24, 0.33, 10.4, 10.9, 11.2], "RPBE": [-0.24, 0.32, 10.6, 11.1, 11.4], "bonds_at_the_saddle": "C–H 1.59 Å", "log10_prefactor": 13.8}, {"step": "CH2* → CH* + H*", "times": "3", "rev-vdW-DF2": [-0.67, 0.2, 11.9, 12.1, 12.3], "r²SCAN+rVV10": [-0.82, 0.18, 12.1, 12.3, 12.4], "optB88-vdW": [-0.6, 0.26, 11.2, 11.5, 11.8], "RPBE": [-0.61, 0.24, 11.5, 11.7, 12.0], "bonds_at_the_saddle": "C–H 1.40 Å", "log10_prefactor": 13.9}, {"step": "Ru(s) + Al* → RuAl(s)", "reaction_energy_eV": {"rev-vdW-DF2": -0.38, "r²SCAN+rVV10": -0.54, "optB88-vdW": -0.37, "RPBE": -0.63}}, {"step": "CH* + O* → HCO*", "times": "3", "rev-vdW-DF2": [0.86, 1.37, -1.8, 0.8, 2.6], "r²SCAN+rVV10": [1.04, 1.59, -4.0, -1.1, 1.0], "optB88-vdW": [0.87, 1.36, -1.7, 0.9, 2.7], "RPBE": [0.74, 1.32, -1.2, 1.3, 3.0], "bonds_at_the_saddle": "C–O 1.73 Å", "log10_prefactor": 12.8}, {"step": "HCO* → CO* + H*", "times": "3", "rev-vdW-DF2": [-0.87, 0.52, 8.9, 9.7, 10.3], "r²SCAN+rVV10": [-0.91, 0.55, 8.5, 9.4, 10.0], "optB88-vdW": [-0.86, 0.57, 8.3, 9.2, 9.8], "RPBE": [-1.16, 0.44, 9.7, 10.3, 10.8], "bonds_at_the_saddle": "C–H 1.30 Å", "log10_prefactor": 14.2}, {"step": "CO* → CO(g)", "times": "3", "rev-vdW-DF2": [2.26, 2.26, -7.7, -3.7, -0.9], "r²SCAN+rVV10": [2.42, 2.42, -9.4, -5.1, -2.1], "optB88-vdW": [2.2, 2.2, -7.1, -3.2, -0.5], "RPBE": [1.9, 1.9, -3.9, -0.5, 1.8], "log10_prefactor": 16.2}, {"step": "2 H* → H2*, with no saddle by assumption", "times": "9/2", "note": "Many starts of H2* fell apart as they relaxed on the learned potential PET-MAD, so the simulation lets it split and rejoin with no saddle, beside any path that has one. DFT didn't test that.", "reaction_energy_eV": {"rev-vdW-DF2": 0.52, "r²SCAN+rVV10": 0.66, "optB88-vdW": 0.5, "RPBE": 0.49}}, {"step": "H2* → H2(g)", "times": "9/2", "rev-vdW-DF2": [0.78, 0.78, 6.4, 7.8, 8.7], "r²SCAN+rVV10": [0.94, 0.94, 4.7, 6.4, 7.5], "optB88-vdW": [0.69, 0.69, 7.4, 8.6, 9.4], "RPBE": [0.56, 0.56, 8.7, 9.7, 10.4], "log10_prefactor": 14.7}, {"step": "2 O* → O2*, with no saddle by assumption", "times": "1/2", "note": "Many starts of O2* fell apart as they relaxed on the learned potential PET-MAD, so the simulation lets it split and rejoin with no saddle, beside any path that has one. DFT didn't test that.", "reaction_energy_eV": {"rev-vdW-DF2": 4.11, "r²SCAN+rVV10": 4.51, "optB88-vdW": 4.21, "RPBE": 3.71}}, {"step": "O2* → O2(g)", "times": "1/2", "rev-vdW-DF2": [2.28, 2.28, -7.2, -3.1, -0.3], "r²SCAN+rVV10": [2.18, 2.18, -6.2, -2.2, 0.5], "optB88-vdW": [2.29, 2.29, -7.4, -3.3, -0.4], "RPBE": [1.57, 1.57, 0.3, 3.1, 5.1], "log10_prefactor": 16.9}]}]}, "competing_reactions": {"fastest_steps_of_each_reactant_and_ligand": {"RuO4*": [{"step": "RuO4* → RuO3* + O*, with no saddle by assumption", "values": "as above"}, {"step": "RuO4* → RuO3* + O*", "note": "In DFT further bonds parted beyond its top.", "rev-vdW-DF2": [-0.13, 0.34, 10.1, 10.7, 11.2], "r²SCAN+rVV10": [-0.18, 0.35, 9.9, 10.6, 11.0], "optB88-vdW": [0.01, 0.3, 10.4, 11.0, 11.4], "RPBE": [-0.53, 0.25, 11.0, 11.4, 11.8], "bonds_at_the_saddle": "Ru–O 2.59 Å", "log10_prefactor": 13.7}, {"step": "RuO4* → RuO4(g)", "rev-vdW-DF2": [6.36, 6.36, -49.8, -38.1, -29.9], "r²SCAN+rVV10": [7.05, 7.05, -57.2, -44.2, -35.1], "optB88-vdW": [6.66, 6.66, -53.0, -40.7, -32.1], "RPBE": [4.11, 4.11, -25.9, -18.3, -13.1], "log10_prefactor": 17.8}], "Al(CH3)3*": [{"step": "Al(CH3)3* → Al(CH3)2* + CH3*", "values": "as above"}, {"step": "Al(CH3)3* → Al(CH3)3(g)", "rev-vdW-DF2": [1.85, 1.85, -0.7, 2.6, 4.9], "r²SCAN+rVV10": [2.16, 2.16, -4.0, -0.2, 2.5], "optB88-vdW": [1.77, 1.77, 0.2, 3.3, 5.5], "RPBE": [0.73, 0.73, 11.3, 12.5, 13.1], "log10_prefactor": 18.9}], "CH3*": [{"step": "CH3* → CH2* + H*", "values": "as above"}, {"step": "CH3* → CH3(g)", "rev-vdW-DF2": [2.2, 2.2, -6.2, -2.2, 0.5], "r²SCAN+rVV10": [2.17, 2.17, -5.8, -1.9, 0.8], "optB88-vdW": [2.08, 2.08, -4.8, -1.1, 1.5], "RPBE": [1.58, 1.58, 0.4, 3.2, 5.2], "log10_prefactor": 17.1}]}, "the_precursor_alone": {"about": "One dose and purge of the precursor on the clean face at 400 °C, in rev-vdW-DF2's simulation.", "gases_given_off_less_taken_up_per_nm2": {"RuO4(g)": -5.4, "RuO3(g)": 0.018}, "left_on_each_nm2": {"O*": 16, "AlO*": 5.5, "Al*": 0.14}, "one_of_its_routes": "RuO4(g) → Ru(s) + 4 O*", "steps": [{"step": "RuO4(g) → RuO4*", "values": "as above"}, {"step": "RuO4* → RuO3* + O*, with no saddle by assumption", "values": "as above"}, {"step": "RuO3* → RuO2* + O*", "values": "as above"}, {"step": "RuO2* → RuO* + O*", "values": "as above"}, {"step": "RuO* → Ru(s) + O*, as at a kink, with no saddle by assumption", "values": "as above"}]}, "by_thermodynamics": {"about": "Each reactant's most favourable overall reaction by itself or with the film, whatever its rate, among the calculated solids and this network's gases, by rev-vdW-DF2's free energy at 300 °C.", "RuO4": {"reaction": "8/3 RuAl(s) + RuO4(g) → 4/3 Al2O3(s) + 11/3 Ru(s)", "electronic energy, and free energy at 200, 300 and 400 °C with each gas at 1 bar, in eV": {"rev-vdW-DF2": [-14.75, -13.43, -13.17, -12.92], "r²SCAN+rVV10": [-15.98, -14.67, -14.41, -14.16], "optB88-vdW": [-15.32, -14.0, -13.75, -13.49], "RPBE": [-11.59, -10.28, -10.02, -9.76]}, "agreement": "The functionals agree on the sign at 300 °C, where they differ by up to 4.39 eV, or 34% of its mean size."}, "Al(CH3)3": {"reaction": "2 RuAl(s) + Al(CH3)3(g) → Ru2Al3(s) + 3/4 C(s) + 9/4 CH4(g)", "electronic energy, and free energy at 200, 300 and 400 °C with each gas at 1 bar, in eV": {"rev-vdW-DF2": [-2.11, -2.4, -2.47, -2.52], "r²SCAN+rVV10": [-2.29, -2.58, -2.64, -2.7], "optB88-vdW": [-1.95, -2.24, -2.3, -2.36], "RPBE": [-1.98, -2.27, -2.34, -2.4]}, "agreement": "The functionals agree on the sign at 300 °C, where they differ by up to 0.34 eV, or 14% of its mean size."}}, "decomposition_in_the_gas": {"method": "Single points in Gaussian bases in our DFT code, on PBE0-D3(BJ) structures, for the single steps that a search with the learned potential OrbMol-v2 found likeliest. Saddles have transition-state theory's rates, and bonds that break without one a ceiling, from rejoining at every collision. The rates are for 10 Pa of the vapour in 100 Pa of N2, and are forward ones alone, so less is lost where the products rejoin. Surfaces, chains and routes of several steps aren't counted, and can be far faster. Against 5 measured rates of silanes' and aluminium alkyls' eliminations at high pressure, the rates were off by a mean factor of 18.1 in ωB97M-V, 19.8 in PBE0-D3(BJ) and 86.0 in r²SCAN-D4. As free-energy barriers, in ωB97M-V, 8 differences between them of over 0.2 eV (0.68 on average) were 29% off, and 100% had the right sign. So ωB97M-V missed our pass mark (tenfold, with differences under 50% off and 85% right in sign). No transition metal's rate was checked, nor the slowing at low pressure. These rates aren't in the simulation.", "RuO4": {"fastest_at_400_°C": "RuO4 → RuO3 + O", "doubts": ["Some of these results are doubtful; see the notes after them."], "log10 of a ceiling on the calculated channels' forward rate per second at 200, 300 and 400 °C": {"ωB97M-V": [-20.2, -14.3, -10.3], "PBE0-D3(BJ)": [-25.2, -18.4, -13.7], "r²SCAN-D4": [-33.4, -25.1, -19.3], "ωB97M(2)": [-27.5, -20.3, -15.3], "CCSD(T)": [-25.0, -18.2, -13.6]}, "notes_on_the_results": {"doubts": ["The total lacks RuO4 → RuO2 + O2, which has no rate but may be faster."]}}, "Al(CH3)3": {"fastest_at_400_°C": "Al(CH3)3 → Al(CH3)2 + CH3", "log10 of a ceiling on the calculated channels' forward rate per second at 200, 300 and 400 °C": {"ωB97M-V": [-21.6, -14.8, -9.9], "PBE0-D3(BJ)": [-18.9, -12.6, -8.1], "r²SCAN-D4": [-17.6, -11.4, -7.1], "ωB97M(2)": [-21.1, -14.3, -9.6], "CCSD(T)": [-20.3, -13.7, -9.0]}}}}, "simulated_growth": {"about": "Simulated every 25 °C. Growth is the metal's atoms a nm² in the last cycle, and counts from 0.15. It's unlimited, as in chemical vapour deposition, if it's over 30 or if a dose of the precursor by itself still deposits over a quarter as much after 200 to 1,900 s of it, on the shared steps, which lack any traps or routes that this cycle's add. That deposit may then still be changing, by tenfold or more. What one reactant deposits otherwise is named at about that share, and etching is a net loss of the metal. Such rates assume an endless supply of gas. Self-limited growth needn't be saturated, since the cycle may clear the residues that stop a reactant by itself. A window is where growth is self-limited, the metal's share of the deposit is within 9 at.% of the film's, the precursor doesn't go on depositing with its residues, and no foreign solid is named. One is named only if it's favoured at the end of every dose (in unlimited growth, of the precursor's), among the elements and the incomplete set of compounds, nearly all binary, that were calculated. The face also has to hold over one atom a nm² of each of its foreign elements, even if only in whole ligands, so a solid may be favoured within a window too. Of several, the one that gains most for each of its atoms is named, though another may be more stable. All four functionals put every checked deposition from a halide, a carbonyl or RuO4 too far uphill, by about half of its enthalpy's mean size, so a lack of growth, or etching, may be false even where they agree.", "doubt": "RuO3 leaves as fast as its vapour pressure in the model allows at 425 to 450 °C in rev-vdW-DF2; 625 to 650 °C in r²SCAN+rVV10; 450 to 475 and 525 °C in optB88-vdW. That rate is an upper bound, and the pressure can be several powers of ten off, so any etching, onset or end of growth there is unsure. Near or below the simulated amounts of O*, DFT's layers rebuild the face or react, so their saturation is unsure, and a real face may go on reacting.", "rev-vdW-DF2": {"outcomes": {"50 to 250 °C": "no growth of RuAl, with solid Al2O3 favoured", "275 to 650 °C": "no growth of RuAl, with solid Al2O3 favoured; the co-reactant by itself, from the clean face, goes on depositing its own metal"}, "°C": [100, 150, 200, 250, 300, 350, 400], "Ru in a cycle": [0, 0, 0, 0, 0, 0, 0], "Al in a cycle": [0, 0, 0, 0, 0, 0, 0], "Ru from the precursor alone": [0, 0, 0.016, 0, 0, 0, 0], "atoms from Al(CH3)3 alone, in one dose after a long exposure of the clean face": [0.011, 0, 0.028, 0.054, 0.56, 4.3, 24], "at_400_°C_where_the_cycles_give_no_growth": {"left_on_each_nm2": {"O*": 16, "AlO*": 5.5, "Al*": 0.14}}}, "r²SCAN+rVV10": {"outcomes": {"50 to 300 °C": "no growth of RuAl, with solid Al2O3 favoured", "325 to 650 °C": "no growth of RuAl, with solid Al2O3 favoured; the co-reactant by itself, from the clean face, goes on depositing its own metal"}, "°C": [100, 150, 200, 250, 300, 350, 400], "Ru in a cycle": [0, 0, 0, 0, 0, 0, 0], "Al in a cycle": [0, 0, 0, 0, 0, 0, 0], "Ru from the precursor alone": [0, 0, 0, 0, 0, 0, 0], "atoms from Al(CH3)3 alone, in one dose after a long exposure of the clean face": [0, 0.017, 0, 0.021, 0.14, 1.2, 7.7], "at_400_°C_where_the_cycles_give_no_growth": {"left_on_each_nm2": {"O*": 16, "AlO*": 5.5}, "most_limiting_step": "The face is still slowly filling with O, of which the doses remove less than they bring."}}, "optB88-vdW": {"outcomes": {"50 to 300 °C": "no growth of RuAl, with solid Al2O3 favoured", "325 to 650 °C": "no growth of RuAl, with solid Al2O3 favoured; the co-reactant by itself, from the clean face, goes on depositing its own metal"}, "°C": [100, 150, 200, 250, 300, 350, 400], "Ru in a cycle": [0, 0, 0, 0, 0, 0, 0], "Al in a cycle": [0, 0, 0, 0, 0, 0, 0], "Ru from the precursor alone": [0, 0, 0, 0, 0, 0, 0], "atoms from Al(CH3)3 alone, in one dose after a long exposure of the clean face": [0.0085, 0, 0.0074, 0.017, 0.11, 0.88, 5.4], "at_400_°C_where_the_cycles_give_no_growth": {"left_on_each_nm2": {"O*": 16, "AlO*": 5.5, "Al*": 0.13}}}, "RPBE": {"outcomes": {"50 to 350 °C": "no growth of RuAl, with solid Al2O3 favoured", "375 to 650 °C": "no growth of RuAl, with solid Al2O3 favoured; the co-reactant by itself, from the clean face, goes on depositing its own metal"}, "°C": [100, 150, 200, 250, 300, 350, 400], "Ru in a cycle": [0, 0, 0, 0, 0, 0, 0], "Al in a cycle": [0, 0, 0, 0, 0, 0, 0], "Ru from the precursor alone": [0, 0, 0, 0, 0, 0, 0], "atoms from Al(CH3)3 alone, in one dose after a long exposure of the clean face": [0, 0, 0, 0, 0.025, 0.08, 0.46], "still_changing_in_the_last_cycle": "575 and 625 to 650 °C", "at_400_°C_where_the_cycles_give_no_growth": {"left_on_each_nm2": {"O*": 16, "AlO*": 5.5}}}, "rev-vdW-DF2, if every adsorbate crowds every other": {"50 to 650 °C": "no growth of RuAl, with solid Al2O3 favoured"}}, "one_simulated_cycle": {"about": "Cycle 100 of rev-vdW-DF2's simulation at 400 °C, on each nm². Only the largest amounts are given.", "doses": [{"dose": "RuO4", "gases_given_off_less_taken_up": {}, "left_after_its_purge": {"O*": 16, "AlO*": 5.5, "Al*": 0.14}, "change_in_solids": {}}, {"dose": "Al(CH3)3", "gases_given_off_less_taken_up": {}, "left_after_its_purge": {"O*": 16, "AlO*": 5.5, "Al*": 0.14}, "change_in_solids": {}}]}, "simulated_window_up_to_400_°C": {"rev-vdW-DF2": "none", "r²SCAN+rVV10": "none", "optB88-vdW": "none", "RPBE": "none", "agreement": "No functional has one.", "rev-vdW-DF2, if every adsorbate crowds every other": "none"}}